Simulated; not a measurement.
{"formula": "CsGdW2O8", "space_group": "P-3m1", "property": "Mössbauer parameters", "of": {"nucleus": "155Gd"}, "method": {"name": "r²SCAN", "program": "dft", "known_error": "In our tests its isomer shifts missed 17 measured ones by 0.02 mm/s on average, of a range of 0.7."}, "notes": ["The parameters are for atoms at rest. Velocities are for the γ ray of 86.5 keV. The coupling is eQVzz, for the ground level's tabulated quadrupole moment Q of +1270 mb (Stone, IAEA, INDC(NDS)-0833, 2021).", "The isomer shift is against a source in SmPd₃, from the density at the nucleus by a straight line that is fitted to the measured shifts of 17 sites. Thirteen of those sites are in closely related silicides, and none is in an oxide. In our tests on three metals, Vzz was 0.4 to 1.6 times the measured one.", "Spin–orbit coupling is left out, which can move the gradients at and beside Gd and W. In our tests it moved some heavy elements' by next to nothing, and Bi's in Bi₂Se₃ by over half.", "The gradients are those of the magnetic state, whose order, uneven filling of the orbitals or slight distortion can give a site a gradient or an asymmetry that the structure's symmetry forbids.", "The remaining notes are on the crystal's structure and ground state.", "In a wide-gap oxide of Ti, V, Nb, Ta, Mo or W, the gap in r²SCAN is typically 0 to 15% below the measured edge of absorption, by our tests.", "r²SCAN can choose the wrong magnetic order, or give one to a crystal that really has none."], "caution": "The crystal's structure or ground state is in some doubt; see the notes after the results.", "values": {"sites": {"Gd": {"isomer_shift_mm_per_s": 0.53, "quadrupole_coupling_mm_per_s": -3.2, "Vzz_1e21_V_per_m2": -7.28, "asymmetry": 0, "Vzz_axis": "along c"}}}, "structure": {"cell": {"a": 6.072, "c": 8.232}, "sites": [["Cs", "1a", 0, 0, 0], ["Gd", "1b", 0, 0, 0.5], ["W", "2d", "1/3", "2/3", 0.261], ["O", "2d", "1/3", "2/3", 0.0499], ["O", "6i", 0.172, 0.828, 0.3307]], "relaxed_in": "r²SCAN", "starting_structure": "a calculated one from the Open Quantum Materials Database"}, "ground_state": {"method": "r²SCAN", "program": "dft", "energy_above_hull_meV_per_atom": 32, "magnetic_order": "ferromagnetic", "kind_of_order_is_decided_in_this_method": false}, "notes_on_the_results": {"notes": ["No hyperfine field is given, since in our tests at Eu and Gd its contact part was 3 to 8 times the whole measured field.", "The remaining notes are on the crystal's structure and ground state.", "The crystal lies 32 meV per atom above another structure of this formula, one from the Materials Project in space group C2/c.", "The magnetic order is undecided, since the lowest states are too close to rank with confidence.", "The gap depends on the order: in r²SCAN and on the same k-points, another state, with opposed spins and no net moment, has a gap that is 0.08 eV wider."]}, "run_times": {"this_property": ["r²SCAN single point with electric field gradients (12 atoms, 144 k-points, spin-polarised): 78 s on 4 vCPUs (Intel Xeon)."]}}